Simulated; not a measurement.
{"material": "amorphous Si₅₇Sr₂₀Ca₁₅Al₈ oxynitride with 51% N", "family": "silicate glasses and oxynitrides", "design": {"base": "Si", "second": "Al", "second_percent": 8, "third": "Sr", "third_percent": 20, "fourth": "Ca", "fourth_percent": 15, "nitrogen": 51}, "nominal_atomic_percent": {"Al": 3.5, "Ca": 6.57, "N": 28.66, "O": 27.54, "Si": 24.97, "Sr": 8.76}, "method": "One cell of this glass, which learned potentials quenched from the melt and DFT then relaxed. One cell's values scatter about the glass's. Springs kept the hot anions from pairing. So fast a quench leaves more disorder than a real glass has, and the composition may really crystallise or unmix. VASP then calculated the cells in r²SCAN+rVV10 at one k-point, without spin. A cell counts as relaxed if no force is over 0.15 eV/Å. A learned potential proposes how the ions follow a strain or a field, and directions in which it slides are pinned. That can leave one cell's modulus a fifth too high. The moduli are Voigt's averages, an upper bound. Neighbours are counted within 1.32 times the cation's usual distance to its three nearest anions, and their means are over the cations. The mean bond length averages each kind of bond's median. The formation energy is from the elements' crystals and molecules, whose runs had their own cutoff and k-meshes, with no correction. The electrons' responses are plain r²SCAN's. The spectrum is of independent electrons on a finer mesh, with the empty bands raised by HSE06's shift. Tauc's line is fitted where α is 30,000 to 200,000 per cm, and no gap is given where it ends well below the cells' lowest transitions. The index is at 633 nm, from ε∞ in a finite field, with that spectrum's dispersion.", "check_against_measurements": {"summary": "Against measurements on dense films and bulk glasses of oxides and oxynitrides, this method's mean error, and its root-mean-square error in a change, were: density 1% low and 5% (45 cases); Young's modulus 18% low and 21% (29 cases); index 1% high and 3% (34 cases); dielectric constant κ 3% low and 37% (76 cases); Tauc gap 13% low and 23% (31 cases, and 1 with no value). Over amorphous materials of all sorts, they were 1% high and 2% for 50 bond lengths, and 1% high and 13% for 53 coordination numbers. No formation energy or thermal conductivity was compared.", "properties": {"density": {"bar": "met", "least_change_taken_as_resolved": "12%"}, "Young's modulus": {"bar": "missed, with an error in a change of 21% (23% among films), against a bar of 11% and 64% for predicting no change", "least_change_taken_as_resolved": "26%"}, "refractive index": {"bar": "missed, with an error in a change of 4.1% among films, against a bar of 3.5% and 19% for predicting no change", "least_change_taken_as_resolved": "7%"}, "dielectric constant κ": {"bar": "missed, with an error in a change of 37% (45% among films), against a bar of 15% and 90% for predicting no change", "least_change_taken_as_resolved": "57%"}, "Tauc gap": {"bar": "missed, with an error in a change of 23%, against a bar of 9% and 39% for predicting no change", "least_change_taken_as_resolved": "26%"}, "mean bond length": {"bar": "missed, with an error in a change of 2.7% among films, against a bar of 2% and 22% for predicting no change", "least_change_taken_as_resolved": "4%"}, "mean coordination number": {"bar": "missed, with an error in a change of 13% (15% among films), against a bar of 10% and 69% for predicting no change", "least_change_taken_as_resolved": "17%"}}}, "atoms_in_the_cell": {"Al": 4, "Ca": 6, "N": 28, "O": 26, "Si": 24, "Sr": 8}, "density_g_per_cm3": 3.258, "youngs_modulus_gpa": 121.823, "mean_coordination": 4.929, "mean_bond_length_angstrom": 2.118, "formation_energy_ev_per_atom": -2.149, "bulk_modulus_gpa": 91.018, "shear_modulus_gpa": 47.702, "failures": [], "structure_from_the_learned_potential": {"cubic_cell_side_angstrom": 10.9, "positions_angstrom": {"Al": [[8.41, 3.6, 1.534], [10.826, 7.326, 7.91], [3.231, 6.749, 7.412], [4.13, 4.289, 5.068]], "Ca": [[3.715, 1.137, 7.232], [0.524, 0.955, 5.419], [9.117, 10.169, 8.227], [10.776, 8.588, 3.104], [6.331, 7.629, 8.466], [3.429, 1.708, 3.496]], "N": [[10.353, 1.261, 9.254], [2.688, 7.183, 0.226], [3.363, 8.283, 3.95], [9.105, 10.732, 5.837], [1.657, 4.606, 1.187], [7.264, 0.99, 3.765], [8.604, 8.533, 4.023], [6.085, 7.314, 4.125], [8.326, 2.197, 0.475], [3.717, 0.049, 5.208], [6.13, 0.286, 7.819], [9.997, 3.896, 2.396], [9.647, 4.932, 5.082], [3.668, 5.813, 4.116], [8.122, 7.141, 10.224], [7.244, 2.245, 5.911], [7.881, 2.424, 8.612], [1.278, 1.976, 2.431], [2.458, 0.792, 9.208], [10.135, 8.176, 6.459], [7.613, 3.745, 3.409], [3.42, 4.872, 7.209], [1.291, 2.363, 7.332], [1.163, 9.604, 5.07], [1.008, 6.863, 4.825], [1.656, 7.712, 7.415], [5.214, 2.835, 7.792], [3.589, 2.52, 0.522]], "O": [[4.488, 7.46, 6.335], [10.383, 8.37, 9.336], [1.421, 6.988, 2.427], [0.064, 10.382, 1.71], [2.578, 10.877, 0.688], [5.117, 3.092, 3.955], [0.948, 4.798, 6.455], [2.898, 3.072, 5.419], [10.147, 5.96, 8.787], [5.636, 4.769, 5.844], [9.631, 2.231, 4.676], [6.541, 9.36, 2.345], [3.702, 4.822, 10.278], [7.305, 4.824, 0.714], [7.609, 8.555, 6.677], [1.42, 3.247, 9.829], [10.794, 6.691, 0.417], [5.028, 0.626, 10.422], [5.468, 6.625, 0.278], [7.79, 0.051, 9.965], [6.135, 5.386, 8.311], [4.079, 7.148, 8.918], [1.164, 4.377, 3.834], [2.399, 10.537, 2.979], [7.518, 6.963, 1.986], [5.761, 9.217, 9.866]], "Si": [[0.882, 8.206, 5.931], [1.389, 0.384, 1.891], [0.381, 5.263, 4.986], [4.552, 7.253, 4.716], [8.369, 1.15, 5.083], [2.741, 9.853, 4.465], [0.769, 3.609, 2.376], [9.253, 3.757, 3.935], [6.671, 2.546, 4.236], [7.199, 8.125, 3.144], [3.406, 1.08, 10.589], [2.567, 3.727, 0.003], [9.754, 6.981, 10.063], [3.961, 6.43, 10.354], [8.725, 1.644, 9.856], [1.083, 1.825, 8.971], [5.156, 4.463, 7.423], [6.66, 1.943, 7.533], [8.852, 9.013, 5.65], [6.163, 10.704, 9.441], [7.188, 6.451, 0.467], [1.434, 6.3, 0.942], [2.355, 6.866, 3.769], [2.156, 3.722, 6.773]], "Sr": [[4.502, 9.109, 1.241], [5.674, 5.178, 2.615], [5.992, 10.122, 5.412], [5.967, 3.251, 10.205], [9.807, 3.666, 7.591], [7.618, 6.158, 5.754], [8.359, 0.029, 1.697], [1.764, 9.248, 9.704]]}}, "structure_relaxed_by_dft": {"cubic_cell_side_angstrom": 10.886, "positions_angstrom": {"Al": [[8.402, 3.602, 1.528], [10.818, 7.32, 7.907], [3.235, 6.74, 7.401], [4.113, 4.267, 5.054]], "Ca": [[3.71, 1.136, 7.218], [0.563, 0.994, 5.366], [9.106, 10.154, 8.214], [10.745, 8.542, 3.083], [6.303, 7.645, 8.452], [3.45, 1.693, 3.467]], "N": [[10.343, 1.246, 9.249], [2.677, 7.18, 0.221], [3.36, 8.266, 3.95], [9.098, 10.721, 5.825], [1.655, 4.596, 1.188], [7.257, 0.995, 3.751], [8.591, 8.526, 4.023], [6.089, 7.286, 4.13], [8.303, 2.194, 0.473], [3.727, 0.059, 5.182], [6.119, 0.277, 7.809], [9.986, 3.881, 2.387], [9.619, 4.933, 5.077], [3.666, 5.797, 4.11], [8.096, 7.148, 10.19], [7.224, 2.238, 5.901], [7.877, 2.4, 8.594], [1.283, 1.967, 2.46], [2.472, 0.799, 9.187], [10.129, 8.176, 6.458], [7.601, 3.739, 3.39], [3.418, 4.862, 7.176], [1.284, 2.354, 7.323], [1.166, 9.607, 5.063], [1.001, 6.861, 4.819], [1.661, 7.707, 7.409], [5.208, 2.833, 7.788], [3.588, 2.518, 0.533]], "O": [[4.49, 7.448, 6.328], [10.371, 8.365, 9.33], [1.417, 6.968, 2.424], [0.062, 10.357, 1.721], [2.568, 10.871, 0.678], [5.106, 3.085, 3.938], [0.936, 4.785, 6.446], [2.886, 3.044, 5.407], [10.138, 5.95, 8.778], [5.627, 4.743, 5.82], [9.621, 2.239, 4.683], [6.505, 9.358, 2.374], [3.69, 4.815, 10.25], [7.305, 4.827, 0.716], [7.6, 8.551, 6.675], [1.421, 3.235, 9.818], [10.767, 6.688, 0.428], [5.038, 0.649, 10.415], [5.457, 6.615, 0.283], [7.784, 0.043, 9.951], [6.137, 5.396, 8.272], [4.079, 7.133, 8.904], [1.158, 4.383, 3.831], [2.419, 10.506, 2.958], [7.515, 6.975, 1.976], [5.726, 9.211, 9.876]], "Si": [[0.887, 8.206, 5.926], [1.39, 0.379, 1.892], [0.368, 5.268, 4.981], [4.55, 7.232, 4.709], [8.358, 1.146, 5.075], [2.742, 9.837, 4.455], [0.771, 3.603, 2.378], [9.238, 3.758, 3.925], [6.661, 2.546, 4.228], [7.188, 8.115, 3.152], [3.41, 1.087, 10.574], [2.566, 3.724, 0.008], [9.732, 6.973, 10.052], [3.956, 6.423, 10.343], [8.715, 1.632, 9.845], [1.082, 1.816, 8.961], [5.15, 4.455, 7.405], [6.648, 1.935, 7.523], [8.849, 9.002, 5.646], [6.151, 10.693, 9.437], [7.176, 6.451, 0.461], [1.427, 6.29, 0.936], [2.349, 6.845, 3.766], [2.147, 3.713, 6.759]], "Sr": [[4.46, 9.122, 1.277], [5.686, 5.188, 2.631], [5.995, 10.102, 5.404], [5.956, 3.242, 10.206], [9.79, 3.65, 7.584], [7.597, 6.139, 5.802], [8.335, 0.027, 1.694], [1.786, 9.238, 9.671]]}}, "run_times": ["melt and quench on the learned potential PET-MAD-S 1.6 (with VASP's single points, to correct its pressure), 6 runs (96 to 103 atoms): 6,322 to 6,825 s each on 4 vCPUs (AMD EPYC).", "r²SCAN+rVV10 relaxation in VASP, 6 runs (96 to 103 atoms): 271 to 752 s each on 16 vCPUs (AMD EPYC, Intel Xeon).", "r²SCAN response to a field in VASP, 4 runs (98 to 100 atoms): 577 to 2,194 s each on 16 vCPUs (AMD EPYC, Intel Xeon).", "r²SCAN+rVV10 force constants in VASP, 4 runs (98 to 100 atoms): 603 to 851 s each on 16 vCPUs (AMD EPYC, Intel Xeon).", "r²SCAN+rVV10 elastic constants in VASP, 6 runs (96 to 103 atoms): 775 to 1,571 s each on 16 vCPUs (AMD EPYC, Intel Xeon).", "HSE06 levels in VASP, 4 runs (98 to 100 atoms): 92 to 236 s each on 16 vCPUs (AMD EPYC, Intel Xeon).", "r²SCAN optical spectrum in VASP, 4 runs (98 to 100 atoms): 499 to 656 s each on 16 vCPUs (AMD EPYC, Intel Xeon)."]}